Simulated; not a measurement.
{"formula": "GdIn", "space_group": "P4/mmm", "property": "magnetic moments under pressure", "method": {"name": "r²SCAN, from cells of slightly less and more volume with the shape and atoms relaxed, at 0 K", "program": "dft", "known_error": "In our tests of r²SCAN on three strongly magnetic metals, the net moment's fall with pressure was within 12% of the measured one in two of them, but three times too small in YFe₂, and in 29 crystals whose d ln m/d ln V was 1 or more, another meta-GGA found no magnetic order in half, and typically differed by a factor of two in the rest."}, "notes": ["The remaining notes are on the crystal's structure and ground state.", "r²SCAN can choose the wrong magnetic order in a metal."], "values": {"log_moment_slope_with_log_volume": 0.06, "hydrostatic_bulk_modulus_GPa": 57.1}, "structure": {"cell": {"a": 3.446, "c": 4.531}, "sites": [["Gd", "1a", 0, 0, 0], ["In", "1d", 0.5, 0.5, 0.5]], "relaxed_in": "r²SCAN", "starting_structure": "a measured one from the Crystallography Open Database"}, "ground_state": {"method": "r²SCAN", "program": "dft", "energy_above_hull_meV_per_atom": 0, "magnetic_order": "antiferromagnetic"}, "notes_on_the_results": {"notes": ["With 2% less and more volume (steps of 0.02 in ln V), and the shape and atoms relaxed, in the same magnetic order, the pressure changes by +1.19 and −1.10 GPa, which is a bulk modulus of 57.1 GPa. Each 1% of volume changes a by 0.40% and c by 0.20%.", "The integral of the spin density's size, which is 3.91 μB per atom, changes by −0.11% when squeezed and by +0.11% when stretched, so d ln m/d ln V is 0.06.", "The remaining notes are on the crystal's structure and ground state.", "The crystal's relaxation began in space group Pm-3m with 2 atoms in the primitive cell, and didn't keep that symmetry."]}, "run_times": {"this_property": ["r²SCAN relaxation in a fixed cell, 5 runs (4 atoms, 1,960 k-points, spin-polarised, 1 step): 9 to 12 s each on 16 vCPUs (AMD EPYC), summing to 52 s."]}}